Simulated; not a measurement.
{"property": "adsorption energy", "adsorbate": "EtOH", "adsorbate_name": "ethanol", "adsorbate_formula": "C2H6O", "surface": "bare ZrN(100)", "series": ["Adsorption of water and the alcohols, ROH, on bare ZrN(100), changing the group R", "Adsorption of EtOH on the bare (100) faces of cubic nitrides and carbides, changing the compound"], "definition": "The energy of the slab with one adsorbate, less those of the relaxed clean slab and the free adsorbate, so that a negative one means binding. It has no zero-point, thermal or spin–orbit term.", "method": "Plane-wave PAW DFT, with a dipole correction and Gaussian smearing of 0.2 eV, extrapolated to none. r²SCAN+rVV10 relaxed the slabs at a cutoff of 570 eV with a shifted 2×2 mesh, and their energies are single points with a Γ-centred 3×3 mesh. rev-vdW-DF2 and vdW-DF2 each relaxed the lowest structure and its references again, with no search of its own (so a looser form may be lower in it) and with the slab scaled to its own lattice, at 510 eV (570 for vdW-DF2). The free adsorbate is in a box, at Γ with 0.01 eV of smearing, relaxed from a conformer that the learned potential OrbMol chose. The DFT code's cutoffs are the middle of a smooth edge, and its single points have its search for lower electronic states. The slab's runs have no spin.", "slab": "The slab was cut from the bulk crystal, with 4 atomic layers. The lowest 2 are held at the bulk's places. Its cell has 52 Zr and 52 N, and one adsorbate on one side, which is 0.73 per nm².", "search": "The learned potential PET-MAD with D3 and another learned potential proposed poses from 240 starts and 48 further moves. DFT took a few steps in 10 trials, and went on to relax 4. The search was for the whole molecule, and didn't look for its reactions, whose products may lie much lower. Starts were put in contact, so a barrier may lie between the gas and a structure here.", "known_errors": "Against 5 measured energies of small molecules on RuO₂, IrO₂ and TiN, r²SCAN+rVV10 failed our check. It missed them by 0.47 eV on average (41% of their mean), mostly binding too strongly. The other methods' errors in the energies were 31% in rev-vdW-DF2, 17% in vdW-DF2 and 36% in RPBE. Against the RPA on its own structures, on Cu, Ru, Mo and TiN, r²SCAN+rVV10 bound molecules more strongly by 0.42 eV on average (44%, in 38 cases), and atoms and radicals by 0.45 eV (12%, in 17). rev-vdW-DF2 did so by 21% and 13%. In 70 random cases, two searches that were at least as thorough as this one differed by over 0.05 eV in five (by up to 1.2 eV, or about 50%), and in a sixth only one of them found a minimum with the molecule whole. So a lower structure is missed in a few per cent or more. In 25 cases, 1.3 to 2 times the area moved the energy by 0.02 eV on average (1%), and 0.19 at most. On ten metallic faces two more held layers moved CO's and O's energies by 0.06 eV on average (2%), and by 0.13 at most.", "adsorption_energy_eV": {"r²SCAN+rVV10": -1.01, "rev-vdW-DF2": -0.89, "vdW-DF2": -0.86}, "agreement": "The 3 functionals agree on the sign. They span 0.15 eV, or 15% of r²SCAN+rVV10's value.", "log10_of_the_desorption_rate_per_s": {"about": "Only an estimate, which takes the binding energy for the barrier. Its prefactor of 1e16 per second is assumed, and could be off by two or three powers of ten. Each 0.1 eV of error in the energy is about another, and r²SCAN+rVV10 mostly binds too strongly, so the true rate is probably higher, and may lie outside the range. A reaction may come first.", "150 °C": {"r²SCAN+rVV10": 4, "range_over_the_functionals": [4, 6]}, "300 °C": {"r²SCAN+rVV10": 7, "range_over_the_functionals": [7, 8]}}, "in_r²SCAN+rVV10": {"geometry": {"about": "A bond here is a distance within 0.4 Å of the sum of two covalent radii, or 0.3 Å with H.", "binding": "Its O is bonded to 1 Zr of the surface. It donates 1 hydrogen bond.", "bonds_to_the_surface": {"adsorbate O (which had bonds to 1 C and 1 H) to surface Zr (which had 5 N among its neighbours)": {"ang": [2.4], "bond_index_ICOBI": [0.25]}}, "hydrogen_bonds_ang": [{"adsorbate O–H···N": 2.22}], "height_of_its_lowest_O_over_the_outermost_N_and_Zr_ang": 2.34, "its_most_changed_bonds_free_and_adsorbed_ang": {"C–O": [[1.426, 1.443]], "O–H": [[0.96, 0.976]]}, "angles_free_and_adsorbed_deg": {"at its bonded O": [[108.3], [110.1]]}, "largest_move_in_the_slab_but_for_H_ang": {"Zr": 0.06}, "shortest_distance_to_its_periodic_images_ang": 8.61}, "parts_of_the_energy_eV": {"straining_the_slab": 0.03, "straining_the_adsorbate": 0.02, "joining_the_two_in_those_shapes": -1.06}, "rVV10's_term_within_the_whole_eV": -0.27, "bader_charges_e": {"net_on_the_adsorbate's_atoms": -0.07, "at_its_closest_bonds_before_and_after": {"adsorbate O (which had bonds to 1 C and 1 H)": [-1.11, -1.19], "surface Zr (which had 5 N among its neighbours)": [1.99, 2.08]}}, "dipole_of_the_free_adsorbate_debye": 1.54, "work_function_clean_and_covered_eV": [2.29, 2.07], "d_band_centre_of_the_clean_site_from_the_fermi_level_eV": {"Zr": 1.4}, "other_relaxed_structures": [{"binding": "Its O is bonded to 1 Zr of the surface. It donates 1 hydrogen bond.", "closest_bonds": ["adsorbate O (which had bonds to 1 C and 1 H) to surface Zr (which had 5 N among its neighbours), 2.41 Å"], "energy_from_the_same_zero_eV": -0.97}], "structure": {"about": "In Å, from the slab's nearest atom, with z along the outward normal.", "cell_ang": [[11.67, 0.0, 0.0], [0.0, 11.67, 0.0], [0.0, 0.0, 28.0]], "adsorbate": ["C 1.54 -3.45 3.49", "C 1.45 -1.97 3.17", "O 0.36 -1.78 2.25", "H 1.67 -4.03 2.57", "H 0.62 -3.79 3.97", "H 2.38 -3.64 4.15", "H 1.25 -1.39 4.07", "H 2.38 -1.62 2.70", "H 0.25 -0.83 2.04"], "nearest_atoms_of_the_slab": ["N 0.00 0.00 0.00", "Zr 0.45 -2.27 -0.10", "N 0.90 -4.50 -0.02", "N 2.70 -1.80 -0.03", "Zr 3.15 -4.05 -0.17", "Zr 2.26 0.45 -0.17", "N -1.80 -2.70 -0.04", "Zr -2.25 -0.46 -0.16", "Zr -0.45 2.25 -0.15", "Zr 4.95 -1.35 -0.16", "Zr 1.35 -6.74 -0.16"]}}, "as_the_other_functionals_relaxed_it": {"rev-vdW-DF2": {"lattice_longer_by_percent": 0.0, "bond_from_its_O_to_Zr_ang": 2.41}, "vdW-DF2": {"lattice_longer_by_percent": 2.4, "binding": "Its O is bonded to 1 Zr of the surface.", "bond_from_its_O_to_Zr_ang": 2.45}}, "orbital_levels_from_the_vacuum_eV": {"about": "An empty level within 1.2 eV of the vacuum is left out.", "r²SCAN+rVV10": {"free_adsorbate": {"highest_filled": -6.51}}}, "runs_below": "They are those on the slab with its adsorbate, and any that ran out of memory. The references' had like inputs, and are left out with their warnings. The first steps were stopped after six on purpose, which the DFT code can call a failure.", "run_times": ["relaxations with a learned potential, and not DFT (113 atoms): 34 s on one shared H100.", "search for poses with the learned potential PET-MAD-S 1.6.0 and D3 (113 atoms): 785 s on 16 vCPUs (Intel Xeon).", "r²SCAN+rVV10 first steps from several poses in the DFT code, 3 runs (113 atoms): 532 to 3,056 s each on 8 vCPUs (AMD EPYC, Intel Xeon).", "r²SCAN+rVV10 relaxation, 4 runs (113 atoms): 348 to 1,997 s each on 8 vCPUs (Intel Xeon).", "r²SCAN+rVV10 single point, 3 runs (113 atoms): 276 to 1,382 s each on 16 vCPUs (AMD EPYC, Intel Xeon).", "rev-vdW-DF2 relaxation (113 atoms): 724 s on 8 vCPUs (AMD EPYC).", "rev-vdW-DF2 single point (113 atoms): 146 s on 16 vCPUs (Intel Xeon).", "vdW-DF2 relaxation (113 atoms): 737 s on 8 vCPUs (AMD EPYC).", "vdW-DF2 single point (113 atoms): 318 s on 16 vCPUs (Intel Xeon)."]}